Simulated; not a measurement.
{"material": "amorphous Ta₈₂Ti₁₈ oxide", "nominal_atomic_percent": {"O": 70.67, "Ta": 24.05, "Ti": 5.28}, "how_its_cells_were_made": "The learned potential PET-MAD-S 1.6 cooled 6 melts of about 100 atoms (starting temperature 4000 to 4300 K) at 89 to 94 K/ps, with its pressure corrected to DFT's, to 45% of their starting temperature, and then to 300 K in a few ps. VASP, in r²SCAN+rVV10 without spin, then relaxed each glass's atoms and volume at 0 K. Springs kept the hot anions from pairing. So fast a quench leaves more disorder than a real glass has, and the composition may really crystallise or unmix.", "cell": "Number 1 of 6. One cell's values scatter about the glass's.", "atoms_in_the_cell": {"O": 70, "Ta": 24, "Ti": 5}, "structure": {"method": "A learned potential's quench, last relaxed in r²SCAN+rVV10 by our DFT code.", "cubic_cell_side_angstrom": 10.847, "positions_angstrom": {"O": [[5.82, 6.73, 3.94], [8.53, 3.4, 5.32], [8.96, 10.63, 8.64], [7.81, 1.05, 3.65], [1.46, 2.79, 5.15], [5.41, 1.8, 1.62], [0.11, 1.48, 1.81], [4.28, 0.79, 4.15], [5.19, 7.86, 9.15], [2.69, 10.35, 7.58], [4.39, 4.39, 2.17], [0.63, 5.35, 9.1], [3.23, 6.19, 10.62], [6.35, 8.83, 0.67], [5.25, 2.95, 9.98], [3.79, 3.85, 4.6], [7.98, 9.07, 6.43], [2.58, 2.35, 2.72], [0.56, 6.58, 0.64], [1.58, 8.02, 2.24], [2.09, 2.79, 7.97], [8.05, 0.73, 6.16], [8.91, 6.88, 7.28], [0.73, 4.47, 1.94], [6.09, 10.69, 8.16], [6.52, 2.44, 6.96], [4.03, 6.38, 5.59], [10.32, 2.63, 3.67], [10.48, 1.83, 6.73], [0.45, 7.38, 5.92], [4.22, 10.08, 10.05], [10.48, 0.15, 4.06], [4.58, 9.42, 2.51], [1.88, 0.39, 5.39], [0.91, 0.65, 8.91], [2.96, 3.74, 10.67], [0.16, 2.85, 10.5], [10.69, 9.65, 6.98], [9.35, 4.63, 10.6], [2.57, 1.02, 10.66], [3.95, 1.67, 6.51], [8.27, 7.2, 4.76], [7.92, 7.17, 1.9], [10.63, 5.04, 4.49], [1.66, 8.8, 10.18], [9.11, 9.73, 2.07], [6.97, 8.91, 3.56], [2.18, 6.01, 3.82], [2.73, 8.63, 4.99], [4.6, 4.13, 7.34], [10.07, 4.82, 6.93], [8.5, 2.05, 1.23], [7.56, 2.39, 9.26], [7.54, 8.55, 8.95], [7.69, 4.81, 8.13], [5.84, 6.27, 1.0], [10.26, 7.55, 9.09], [10.28, 7.25, 3.45], [6.66, 4.06, 0.65], [1.99, 5.08, 6.47], [6.88, 0.28, 10.59], [6.25, 6.96, 6.81], [5.21, 9.54, 5.76], [2.37, 7.33, 8.03], [1.99, 10.64, 2.88], [6.02, 2.96, 4.12], [5.5, 5.35, 9.38], [3.93, 7.12, 2.44], [8.0, 6.42, 9.93], [8.87, 4.64, 2.13]], "Ta": [[2.34, 6.96, 6.24], [6.21, 3.7, 8.39], [4.59, 4.78, 0.19], [7.58, 0.88, 7.93], [1.21, 1.44, 3.62], [9.18, 8.82, 7.95], [5.75, 7.91, 2.23], [10.22, 3.42, 1.36], [3.1, 3.51, 6.44], [1.83, 2.53, 9.83], [9.82, 6.39, 5.52], [5.99, 9.5, 9.82], [7.83, 5.53, 0.82], [6.55, 8.25, 5.46], [2.46, 10.31, 9.5], [1.58, 6.82, 9.97], [10.43, 3.4, 5.51], [9.33, 0.64, 2.69], [9.59, 5.65, 8.81], [6.79, 2.02, 0.32], [4.08, 5.7, 3.79], [4.48, 2.4, 3.16], [0.79, 0.38, 7.01], [2.82, 9.02, 3.14]], "Ti": [[0.8, 6.36, 2.55], [3.81, 0.06, 5.82], [6.54, 6.83, 8.6], [7.31, 2.14, 5.11], [8.73, 8.22, 3.07]]}}, "density": {"method": "The volume that VASP's r²SCAN+rVV10 gave after the learned potential's quench.", "known_error": "It was 4% from the measured density (root mean square) in 45 oxide glasses and dense films.", "g_per_cm3": 7.42}, "thermal_conductivity": {"method": "Calculated by the harmonic theory of Allen and Feldman, in r²SCAN+rVV10 without spin, by our plane-wave PAW DFT code. That relaxed the cell's atoms again at its volume, to 0.003 eV/Å, and found its force constants by perturbation theory, at 500 eV and Γ. They were interpolated to 4×4×4 wavevectors, with the long-ranged forces of the Born charges. A mode's diffusivity sums its couplings to the others by the heat flux, and we gave that sum's delta function a Gaussian's standard deviation of 1.2 meV, which is four spacings of the lower half of the modes. The modes have Bose–Einstein statistics, and the structure is frozen at every temperature. Anharmonicity, the long free paths of sound waves, any electrons' heat and a film's interfaces are left out.", "known_error": "It usually reads low, and it failed its check on films. For about 55 bulk oxide glasses at room temperature, it gave a median 0.8 of the measured value, and 0.65 to 1.1 for eight in ten. About a quarter of those were measured as diffusivities, which we multiplied by our own heat capacities. For 19 oxide and nitride films the median was 0.8 too, but that range was 0.5 to 1.6, and it predicted the changes between one laboratory's films no better than assuming none. In–Zn and In–Ga–Zn oxides read 0.45 to 0.75, and no oxide of Hf or Zr could be checked. Other temperatures are nearly unchecked, and the cold values can be much lower still, as Si₃N₄'s was at 100 K.", "cautions": ["Some of these results are doubtful; see the notes after them."], "at_300_k_w_per_m_k": 0.737, "along_x_y_and_z_at_300_k_w_per_m_k": [0.733, 0.787, 0.693], "by_temperature_w_per_m_k": {"100 K": 0.361, "150 K": 0.496, "200 K": 0.6, "250 K": 0.678, "300 K": 0.737, "400 K": 0.816, "500 K": 0.862, "600 K": 0.891}, "notes_on_the_results": {"cautions": ["In this cell, some interpolated modes away from Γ are imaginary, and are left out."]}}, "dielectric_response": {"method": "Perturbation theory in r²SCAN+rVV10 by our DFT code, on a shifted 2×2×2 mesh, with the ions' part from the harmonic modes at Γ. One soft mode can dominate that part in a cell.", "known_error": "These weren't themselves checked against measurements. In 356 oxide cells both constants were a median 2% above those of a method in VASP, whose static constant erred by about 25% against measured oxides. That one was 1.6 to 1.8 times too high for five of nine films with much La or Zr, and only 0.4 to 0.6 of the four highest measured constants, those of Nb₂O₅, SrTa₂O₆, LaLuO₃ and a bismuth borate.", "electronic_dielectric_constant": 4.7, "static_dielectric_constant": 22.9, "mean_born_charges_e": {"O": -2.52, "Ta": 6.26, "Ti": 5.27}}, "run_times": ["r²SCAN+rVV10 relaxation, perturbation theory with a field and Allen–Feldman sums in our DFT code (99 atoms): 573 s on 16 vCPUs (AMD EPYC)."]}